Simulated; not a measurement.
{"formula": "MgTiNi14", "space_group": "P4/mmm", "property": "plasma frequency and Fermi velocity", "method": {"name": "r²SCAN", "program": "The DFT code and BoltzTraP2 26.3.1", "known_error": "In our tests on 28 metals, its plasma frequencies missed the measured ones by 13% in the median and were mostly too high, most of all in the magnets Fe and FeSn, at 1.7 and 2.6 times the measured."}, "notes": ["BoltzTraP2 interpolated the bands from 280 irreducible k-points. The sums over the Fermi surface are at 300 K, without spin–orbit coupling. The plasma frequency is Drude's, unscreened. All electrons are taken to have one mean free path λ, which isn't calculated. Correlations that make electrons heavier are left out.", "These are the figures of the magnetic order that is given, and can change much with that order.", "The remaining notes are on the crystal's structure and ground state.", "r²SCAN can give a metal moments that are too large, or that the real one lacks, and can choose the wrong order."], "structure": {"cell": {"a": 4.994, "c": 7.09}, "sites": [["Mg", "1a", 0, 0, 0], ["Ti", "1c", 0.5, 0.5, 0], ["Ni", "1b", 0, 0, 0.5], ["Ni", "1d", 0.5, 0.5, 0.5], ["Ni", "2e", 0, 0.5, 0.5], ["Ni", "2f", 0, 0.5, 0], ["Ni", "8r", 0.2519, 0.2519, 0.2598]], "relaxed_in": "r²SCAN", "starting_structure": "a calculated one from the Alexandria database"}, "values": {"plasma_frequency_eV": 3.45, "rms_fermi_velocity_1e5_m_per_s": 2.21, "resistivity_times_mean_free_path_1e-16_ohm_m2": 13.1, "lowest_plasma_frequency_eV": 2.74, "highest_plasma_frequency_eV": 3.76, "resistivity_times_mean_free_path_along_best_axis_1e-16_ohm_m2": 12.0, "resistivity_times_mean_free_path_along_worst_axis_1e-16_ohm_m2": 15.8, "spin_polarisation_of_current_percent": 49}, "ground_state": {"method": "r²SCAN", "program": "dft", "energy_above_hull_meV_per_atom": 51, "magnetic_order": "ferromagnetic"}, "notes_on_the_results": {"notes": ["The plasma frequency is 3.76 eV in the ab plane and 2.74 along c, with a root mean square of 3.45.", "The resistivity times λ is 12.0 × 10⁻¹⁶ Ω m² in the ab plane and 15.8 along c, with a harmonic mean of 13.1.", "The mean plasma frequency is 2.97 eV for the majority spin and 1.75 eV for the minority spin, which add in squares. In these sums the two spins have 0.12 and 0.91 states per eV and atom, with root-mean-square velocities of 5.61 and 1.19 × 10⁵ m/s. With one relaxation time, the current's spin polarisation is 49%, in favour of the majority spin."]}, "run_times": {"this_property": ["r²SCAN single point with band energies, 8 runs (16 atoms, 1,176 k-points, spin-polarised): from 37 s to 2.1 min (both of those: bands at 160 k-points) on 16 vCPUs, summing to 11 min.", "BoltzTraP2, band interpolation and Boltzmann transport, 3 runs (16 atoms): from 12 s (24 bands, 50 irreducible k-points) to 15 s (26 bands, 280 irreducible k-points) on 4 vCPUs (Intel Xeon), summing to 39 s.", "Together these used 3.1 vCPU-hours."]}}